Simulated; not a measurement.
{"formula": "CdZnSeS", "space_group": "P3m1", "property": "spin–orbit splittings at the band edges", "method": {"name": "r²SCAN with spin–orbit coupling", "program": "dft", "known_error": "In our tests on 11 semiconductors with no atom heavier than tellurium, r²SCAN's split-off energies were typically 5% under the measured ones (in Carrier and Wei, arXiv:cond-mat/0403409), while its gaps are usually too narrow, and its spin splittings have had only one test against measurement (Sakano et al., arXiv:1205.3005)."}, "notes": ["The bands, and so the gap, were made self-consistent with spin–orbit coupling, with no atom moved.", "The remaining notes are on the crystal's structure and ground state.", "The gap in r²SCAN is typically 20 to 30% too narrow, by our tests."], "values": {"r²SCAN_gap_without_the_coupling_eV": 1.15, "r²SCAN_gap_with_the_coupling_eV": 1.03, "valence_top_at": "Γ", "conduction_bottom_at": "Γ", "valence_spin_splitting_meV": 0, "valence_spin_splitting_coefficient_α_eV_Å": "under 0.05", "conduction_spin_splitting_meV": 0, "conduction_spin_splitting_coefficient_α_eV_Å": "under 0.05"}, "measured": ["Measured on Cd0.5Zn0.5S0.5Se0.5 (wurtzite, P63mc): band gap 2.45 eV (film, 300 K, optical transmission).", "Measured on Cd0.5Zn0.5S0.5Se0.5 (wurtzite, P63mc): band gap 2.43 eV (film, 300 K, optical transmission)."], "structure": {"cell": {"a": 4.041, "c": 6.775}, "sites": [["Cd", "1a", 0, 0, 0], ["Zn", "1b", "1/3", "2/3", 0.4721], ["Se", "1b", "1/3", "2/3", 0.833], ["S", "1a", 0, 0, 0.3733]], "relaxed_in": "r²SCAN", "starting_structure": "a calculated one from the Materials Project"}, "ground_state": {"method": "r²SCAN", "program": "dft", "energy_above_hull_meV_per_atom": 87, "magnetic_order": "none"}, "notes_on_the_results": {"notes": ["Without the coupling, neither edge is a threefold level that lies clear of the other bands, so no split-off energy is given.", "Spins at the valence edge: the band's two branches lie within 1 meV of each other. Near Γ they have no splitting that is linear in k, or one with a coefficient under 0.05 eV Å. The fit gives about 0.009, which is too small to be resolved here.", "Spins at the conduction edge: the band's two branches lie within 1 meV of each other. Near Γ they have no splitting that is linear in k, or one with a coefficient under 0.05 eV Å. The fit gives about 0.022, which is too small to be resolved here."]}, "run_times": {"this_property": ["r²SCAN+SOC single point with band energies (4 atoms, 144 k-points, with a search for the band edges over many further k-points): 10 s on 16 vCPUs (AMD EPYC)."]}}